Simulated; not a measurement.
{"material": "amorphous SiO₂/largely crystalline HfO₂ with an oxide layer of 50% Al and 50% Ta", "family": "dipole layers between amorphous silica and largely crystalline hafnia", "design": {"dopant": "Ta", "codopant": "Al", "share": 50}, "added_cations_1e14_per_cm2": {"Al": 3.63, "Ta": 3.63}, "method": "Learned potentials made this structure. NEP89 quenched the two films, and PET-MAD relaxed them, and then, with every mass set to 25 u, melted the middle of the stack at 5000 K, held it at 3200 K for 4.5 ps, cooled it to 1400 K in 9 ps and then to 100 K, and relaxed it. r²SCAN at 500 eV (PAW, Γ point, dipole correction) then relaxed it for up to 12 steps, towards 0.12 eV/Å. Atoms tagged 0 stayed where the potentials put them, and those tagged 2 moved as one body. The undoped stacks' and crystalline oxides' values were calculated beforehand in the DFT code, with the same PAW files. A threshold shift is the vacuum step of a blank, which is the same stack with a layer of HfO₂, less this stack's.", "check_against_measurements": "This method missed its check: for six elements, differences between mean shifts were 0.32 V off, where 0.25 was allowed and predicting no change gives 0.44. That supports a large change's direction, and not its size. The other quantities are unchecked. Measured with Al alone, in other stacks: +40 mV for each 10¹⁴/cm² (Suarez-Segovia et al., IEEE Electron Device Letters), and +0.12 V for 0.56 nm of its oxide (Zheng et al., IEEE Transactions on Electron Devices, 2022).", "limits": "There is no silicon channel, gate metal or fixed charge, and the layer was put at the interface by hand. The potentials have no explicit long-range electrostatics. PET-MAD's energies favour large dipoles more than r²SCAN's do, so it probably exaggerates differences between layers. The slab's free faces can set its gap. The melt's height is fixed by an assumed volume for each oxide, which the added thickness mostly repeats.", "note": "This is one small glass. Its step scatters from glass to glass by 0.6 to 1.2 V, depending on the layer, so only the mean of many is a prediction. A state's shares are as the DFT code divides it among the atoms, and another division would give other shares.", "zero_of_the_shifts": "The blank only adds HfO₂ to HfO₂, which should shift nothing, yet its vacuum step lies 0.26 ± 0.05 V from that of the stack with no layer, for an unknown cause. So the zero of these shifts is unsure by about that much, and those from the blank were mostly more negative than the measured ones.", "threshold_shift_of_all_cells_V": {"mean": 0.101, "standard_error": 0.066, "cells": 125, "mean_from_the_stack_with_no_layer": 0.368}, "r2SCAN": {"vacuum_step_hafnia_less_silica_eV": -1.057, "slab_gap_eV": 3.903, "highest_filled_state_shares": {"O": 0.96, "Si": 0.0, "Hf": 0.04, "Ta": 0.0, "Al": 0.0}, "lowest_empty_state_shares": {"O": 0.33, "Si": 0.01, "Hf": 0.07, "Ta": 0.58, "Al": 0.01}, "threshold_shift_V": -0.405, "largest_force_left_eV_per_angstrom": 0.059, "dopants": {"Al": {"effective_coordination_number": 4.4, "oxygen_bond_angstrom": 1.82, "share_of_its_oxygens_on_Si": 0.25, "share_of_its_oxygens_on_Hf": 0.81}, "Ta": {"effective_coordination_number": 5.27, "oxygen_bond_angstrom": 1.954, "share_of_its_oxygens_on_Si": 0.15, "share_of_its_oxygens_on_Hf": 0.7}}, "Si_O_Si_bridges": 43, "oxygens_on_one_Si": 10, "O_O_bonds": 0}, "structure_from_the_learned_potentials": {"cell_angstrom": [10.5, 10.5, 29.0], "elements": "O Si O O O O O O O O O O O Si Si Si O O Si Si O O O O Si Si O Si Si O Si O Si O O O O Si O Si Si O O O Si O O O O O Si O O O O O O O Si O Si O Si O O Si Si Si Si O O O Hf O O Hf Hf O O O O O O O O O O O O Hf O O O Hf O Hf O O O O O O Hf O Hf O O Hf Hf Hf O O Hf O O O Hf Hf O O O O Hf O Hf Hf O Hf O Hf O Hf O O Hf Hf O O O Hf O O O Hf Ta Ta O Al O O O O O O Ta O O O O Al O Al O O Al O Ta O", "tags": "011001110001000011001101111100011001001110000010100101100001111000110011111211222221112122211112112122211122112122221122112121221122211222111212111111111111111111111111", "positions_angstrom": [[9.02, 7.674, 6.14], [8.655, 7.066, 12.147], [5.016, 8.596, 11.278], [6.569, 7.898, 8.75], [5.704, 0.952, 7.792], [3.013, 9.243, 12.753], [4.33, 4.353, 14.465], [2.312, 1.939, 9.689], [7.184, 9.766, 6.202], [5.627, 4.313, 5.574], [6.888, 3.154, 7.459], [7.805, 2.533, 14.37], [9.786, 10.264, 6.1], [10.114, 6.482, 6.478], [3.222, 9.884, 6.42], [6.782, 3.162, 5.831], [10.224, 6.662, 16.355], [2.947, 7.305, 10.868], [4.653, 4.762, 6.84], [9.652, 3.538, 6.115], [5.627, 6.16, 10.477], [0.761, 6.18, 10.513], [3.261, 10.345, 7.972], [5.795, 2.768, 9.837], [5.544, 7.11, 11.826], [2.228, 6.281, 9.858], [2.506, 9.86, 10.275], [0.053, 4.903, 11.19], [9.175, 4.836, 8.737], [6.327, 1.685, 5.34], [5.993, 0.391, 6.268], [7.329, 10.023, 10.35], [3.367, 8.829, 11.247], [0.166, 2.249, 5.973], [3.303, 5.57, 6.415], [9.698, 4.138, 10.073], [5.41, 5.811, 7.806], [2.508, 6.942, 6.832], [5.68, 1.062, 11.788], [5.331, 2.594, 11.374], [7.836, 8.73, 9.512], [2.224, 7.022, 8.425], [3.272, 8.268, 6.34], [9.987, 6.098, 8.07], [8.67, 9.215, 6.631], [1.891, 0.118, 5.799], [8.664, 7.815, 10.653], [4.352, 3.371, 7.676], [9.408, 4.849, 14.894], [10.084, 5.055, 5.668], [0.534, 0.724, 6.502], [1.221, 3.792, 11.567], [1.067, 7.062, 6.121], [4.271, 10.032, 15.038], [4.572, 6.701, 13.064], [8.748, 9.251, 8.252], [8.274, 3.358, 5.259], [9.363, 3.619, 7.698], [5.638, 2.512, 8.265], [3.778, 3.026, 11.523], [7.08, 0.2, 11.806], [7.058, 6.989, 12.467], [2.479, 3.312, 10.578], [4.597, 10.316, 5.7], [0.81, 0.624, 8.132], [6.348, 6.304, 9.006], [8.89, 1.692, 13.498], [3.0, 10.201, 14.062], [2.168, 0.381, 9.022], [7.698, 5.417, 9.001], [9.331, 7.762, 13.507], [2.772, 4.725, 9.749], [7.149, 7.942, 18.225], [6.944, 8.687, 20.061], [9.273, 0.293, 14.241], [1.862, 0.729, 23.308], [1.942, 9.825, 19.644], [0.153, 8.797, 20.07], [3.61, 7.128, 23.74], [3.61, 9.935, 23.681], [7.109, 9.937, 23.689], [7.112, 1.878, 23.739], [3.611, 4.686, 23.686], [7.074, 0.726, 19.792], [7.027, 3.755, 20.038], [1.811, 4.074, 15.104], [8.851, 4.732, 21.732], [8.844, 9.166, 18.235], [8.86, 7.454, 21.925], [8.86, 0.732, 23.311], [5.359, 9.98, 21.727], [10.253, 2.547, 13.704], [5.181, 0.864, 17.777], [8.762, 3.967, 19.109], [7.544, 7.465, 16.114], [1.861, 5.98, 23.313], [0.643, 6.089, 19.088], [3.386, 5.937, 19.234], [8.85, 9.981, 21.727], [5.716, 6.5, 18.636], [7.109, 4.688, 23.694], [5.36, 4.732, 21.732], [5.362, 0.731, 23.312], [9.928, 9.003, 15.749], [5.285, 4.722, 19.495], [8.615, 6.47, 18.352], [3.611, 1.876, 23.739], [0.112, 3.317, 22.213], [7.986, 9.157, 14.792], [1.781, 4.6, 19.649], [1.858, 4.728, 21.73], [9.097, 2.005, 18.742], [3.613, 8.566, 22.21], [1.862, 2.202, 21.921], [5.361, 7.453, 21.927], [1.858, 9.977, 21.726], [5.386, 10.23, 19.561], [10.431, 7.644, 18.215], [0.109, 9.936, 23.678], [0.112, 7.128, 23.739], [3.726, 8.647, 20.011], [1.813, 3.031, 18.357], [0.112, 8.565, 22.209], [5.328, 2.121, 15.18], [7.111, 3.322, 22.216], [8.906, 0.102, 19.631], [7.112, 7.13, 23.741], [3.612, 3.317, 22.212], [0.047, 3.63, 20.134], [3.289, 2.62, 14.88], [0.113, 1.877, 23.738], [8.86, 5.982, 23.316], [5.363, 2.204, 21.927], [10.158, 3.823, 17.244], [3.408, 6.21, 14.577], [5.362, 5.981, 23.317], [8.861, 2.205, 21.925], [0.11, 4.686, 23.684], [1.629, 6.88, 14.264], [3.715, 2.22, 18.294], [3.651, 3.524, 20.119], [1.861, 7.451, 21.923], [2.988, 1.698, 16.509], [7.11, 8.571, 22.213], [3.851, 7.479, 18.224], [6.234, 3.622, 14.317], [6.945, 10.222, 15.961], [0.15, 7.582, 14.833], [2.879, 1.262, 13.573], [0.6, 0.571, 18.867], [8.288, 1.326, 12.046], [3.768, 6.875, 16.428], [7.674, 4.391, 17.42], [6.912, 5.16, 15.04], [8.39, 5.709, 16.323], [1.613, 9.847, 14.806], [0.196, 1.595, 16.234], [4.895, 3.736, 17.877], [5.264, 8.835, 17.947], [5.375, 0.458, 16.06], [9.434, 5.612, 12.144], [0.287, 2.12, 18.012], [2.011, 8.376, 18.097], [6.117, 3.579, 12.427], [0.162, 0.058, 15.354], [7.127, 9.691, 13.056], [0.071, 3.494, 15.388], [3.497, 0.7, 19.686]]}, "structure_after_r2SCAN": {"cell_angstrom": [10.5, 10.5, 29.0], "elements": "O Si O O O O O O O O O O O Si Si Si O O Si Si O O O O Si Si O Si Si O Si O Si O O O O Si O Si Si O O O Si O O O O O Si O O O O O O O Si O Si O Si O O Si Si Si Si O O O Hf O O Hf Hf O O O O O O O O O O O O Hf O O O Hf O Hf O O O O O O Hf O Hf O O Hf Hf Hf O O Hf O O O Hf Hf O O O O Hf O Hf Hf O Hf O Hf O Hf O O Hf Hf O O O Hf O O O Hf Ta Ta O Al O O O O O O Ta O O O O Al O Al O O Al O Ta O", "tags": "011001110001000011001101111100011001001110000010100101100001111000110011111211222221112122211112112122211122112122221122112121221122211222111212111111111111111111111111", "positions_angstrom": [[9.02, 7.674, 6.14], [8.579, 7.138, 12.09], [4.925, 8.586, 11.276], [6.569, 7.898, 8.75], [5.704, 0.952, 7.792], [2.741, 9.012, 12.654], [4.179, 4.236, 14.225], [2.296, 1.92, 9.707], [7.184, 9.766, 6.202], [5.627, 4.313, 5.574], [6.888, 3.154, 7.459], [7.604, 2.453, 14.35], [9.786, 10.264, 6.1], [10.114, 6.482, 6.478], [3.222, 9.884, 6.42], [6.782, 3.162, 5.831], [10.0, 6.693, 16.003], [2.962, 7.203, 10.802], [4.653, 4.762, 6.84], [9.652, 3.538, 6.115], [5.605, 6.149, 10.454], [0.724, 6.179, 10.481], [3.261, 10.345, 7.972], [5.728, 2.808, 9.822], [5.456, 7.086, 11.806], [2.184, 6.226, 9.816], [2.458, 9.813, 10.231], [-0.006, 4.939, 11.197], [9.175, 4.836, 8.737], [6.327, 1.685, 5.34], [5.993, 0.391, 6.268], [7.218, 10.048, 10.262], [3.281, 8.742, 11.179], [0.166, 2.249, 5.973], [3.303, 5.57, 6.415], [9.688, 4.13, 10.072], [5.41, 5.811, 7.806], [2.508, 6.942, 6.832], [5.482, 1.023, 11.662], [5.231, 2.582, 11.328], [7.798, 8.757, 9.482], [2.224, 7.022, 8.425], [3.272, 8.268, 6.34], [9.987, 6.098, 8.07], [8.67, 9.215, 6.631], [1.891, 0.118, 5.799], [8.628, 7.874, 10.611], [4.352, 3.371, 7.676], [9.251, 4.795, 14.535], [10.084, 5.055, 5.668], [0.534, 0.724, 6.502], [1.176, 3.829, 11.589], [1.067, 7.062, 6.121], [3.825, 9.936, 14.888], [4.455, 6.601, 12.976], [8.748, 9.251, 8.252], [8.274, 3.358, 5.259], [9.363, 3.619, 7.698], [5.638, 2.512, 8.265], [3.677, 3.018, 11.571], [6.907, 0.21, 11.704], [6.984, 7.06, 12.428], [2.396, 3.302, 10.582], [4.597, 10.316, 5.7], [0.81, 0.624, 8.132], [6.348, 6.304, 9.006], [8.685, 1.68, 13.429], [2.593, 10.036, 13.877], [2.168, 0.381, 9.022], [7.698, 5.417, 9.001], [9.233, 7.923, 13.388], [2.699, 4.666, 9.701], [6.638, 7.993, 17.723], [6.35, 8.665, 19.593], [9.052, 0.267, 14.152], [1.352, 0.721, 22.834], [1.446, 9.894, 19.201], [-0.29, 8.827, 19.626], [3.102, 7.12, 23.266], [3.101, 9.927, 23.207], [6.6, 9.929, 23.214], [6.603, 1.87, 23.265], [3.102, 4.677, 23.212], [6.555, 0.768, 19.462], [6.502, 3.801, 19.606], [1.673, 4.131, 14.727], [8.342, 4.724, 21.258], [8.299, 9.222, 17.955], [8.351, 7.445, 21.45], [8.351, 0.723, 22.837], [4.85, 9.972, 21.253], [10.073, 2.513, 13.552], [4.761, 0.942, 17.413], [8.239, 4.126, 18.76], [7.332, 7.404, 15.748], [1.352, 5.972, 22.839], [0.19, 6.194, 18.729], [2.938, 5.988, 18.862], [8.341, 9.972, 21.252], [5.238, 6.543, 18.164], [6.6, 4.68, 23.22], [4.851, 4.724, 21.257], [4.853, 0.722, 22.838], [9.66, 9.064, 15.823], [4.786, 4.772, 19.02], [8.195, 6.505, 17.99], [3.102, 1.868, 23.264], [-0.397, 3.308, 21.738], [7.774, 9.124, 14.638], [1.314, 4.706, 19.179], [1.35, 4.719, 21.256], [8.506, 2.138, 18.32], [3.104, 8.557, 21.736], [1.353, 2.193, 21.447], [4.852, 7.445, 21.453], [1.349, 9.968, 21.251], [4.899, 10.253, 19.146], [9.911, 7.759, 17.807], [-0.4, 9.927, 23.204], [-0.397, 7.12, 23.264], [3.213, 8.681, 19.584], [1.374, 3.197, 17.794], [-0.398, 8.557, 21.734], [5.021, 1.928, 14.805], [6.602, 3.313, 21.741], [8.396, 0.246, 19.229], [6.603, 7.121, 23.267], [3.103, 3.308, 21.738], [-0.384, 3.547, 19.594], [3.048, 2.509, 14.402], [-0.396, 1.868, 23.263], [8.351, 5.974, 22.842], [4.854, 2.195, 21.452], [9.682, 4.074, 16.917], [3.062, 6.024, 14.295], [4.853, 5.973, 22.842], [8.352, 2.196, 21.45], [-0.399, 4.678, 23.21], [1.38, 6.86, 13.931], [3.242, 2.276, 17.836], [3.166, 3.535, 19.64], [1.352, 7.442, 21.449], [2.545, 1.719, 16.033], [6.602, 8.562, 21.738], [3.351, 7.537, 17.821], [6.037, 3.572, 14.21], [6.546, 9.982, 15.845], [0.107, 7.815, 14.653], [2.4, 1.041, 13.282], [0.068, 0.746, 18.664], [8.089, 1.342, 11.966], [3.298, 6.81, 16.08], [7.207, 4.437, 17.044], [6.782, 5.17, 14.666], [8.209, 5.632, 15.984], [1.157, 9.611, 14.584], [-0.178, 1.697, 16.096], [4.424, 3.784, 17.394], [4.73, 8.886, 17.496], [5.026, 0.352, 15.778], [9.35, 5.692, 12.069], [-0.225, 2.333, 17.883], [1.557, 8.48, 17.635], [6.077, 3.532, 12.334], [-0.121, 0.104, 15.325], [6.904, 9.718, 12.956], [-0.071, 3.541, 15.175], [2.99, 0.741, 19.213]]}, "run_times": ["melt and quench of 2 cells with the learned potential PET-MAD, 64 runs (168 atoms): 2,241 to 5,120 s each on 4 vCPUs (AMD EPYC, Intel Xeon).", "r²SCAN relaxation, 128 runs (168 atoms): 85 to 1,260 s each on 16 vCPUs (AMD EPYC, Intel Xeon).", "HSE06 single point, 3 runs (168 atoms): 426 to 1,190 s each on 16 vCPUs (AMD EPYC, Intel Xeon)."]}